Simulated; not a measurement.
{"formula": "Pt5CuSi", "space_group": "P4/mmm", "property": "Bader charges", "method": {"name": "r²SCAN, with Bader's analysis of the density", "program": "our DFT code", "known_error": "In our tests on over 100 crystals, our DFT code's and VASP's mean charges of an element differed by 0.01 e in the median, and by about 0.3 e at most, in perchlorates, where our DFT code's match a calculation with all the electrons."}, "notes": ["Sites are numbered by element in the order of the structure's list, and are given only where an element's atoms differ by 0.05 e or more.", "A Bader charge is not an oxidation state: in a salt it's usually smaller, and in an alloy it also counts how the atoms share the space.", "Our own script averages the atoms' charges, and gives any maximum of the density on a bond between two like atoms of a non-metal or metalloid to those atoms.", "Electrons between the atoms, as in an electride, count as an atom's unless the density has a maximum there.", "The values leave out spin–orbit coupling."], "values": {"mean_charges_e": {"Pt": -0.44, "Cu": 0.52, "Si": 1.7}, "charges_of_unlike_sites_e": {"Pt1": -0.26, "Pt2": -0.49}, "mean_basin_volumes_Å3": {"Pt": 17.5, "Cu": 10.3, "Si": 7.1}}, "structure": {"cell": {"a": 3.875, "c": 6.978}, "sites": [["Pt", "1a", 0, 0, 0], ["Pt", "4i", 0, 0.5, 0.2873], ["Cu", "1c", 0.5, 0.5, 0], ["Si", "1b", 0, 0, 0.5]], "relaxed_in": "r²SCAN", "starting_structure": "a calculated one from the Alexandria database"}, "ground_state": {"method": "r²SCAN", "program": "our DFT code", "energy_above_hull_meV_per_atom": 52, "magnetic_order": "none"}, "run_times": {"this_property": ["Our DFT code, r²SCAN single point with Bader charges (7 atoms, 810 k-points): 46 s on 4 vCPUs (Intel Xeon)."]}}